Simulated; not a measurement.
{"formula": "CsAgPSe3", "space_group": "P2_1/c", "property": "effective masses", "method": {"name": "r²SCAN+rVV10 without spin–orbit coupling or phonons, as the bare bands' conductivity masses, averaged over each edge's carriers at 300 K", "program": "The DFT code and BoltzTraP2 26.3.1", "known_error": "In our tests against HSE06 with spin–orbit coupling, r²SCAN's mean masses were 8% off for the electrons of 12 semiconductors and 13% off for the holes of nine, which were mostly too light."}, "notes": ["A carrier's mass is the harmonic mean over directions.", "The distance to the next band is the least at one k-point, among the states within 0.1 eV of the edge.", "Coordinates of k are in the reciprocal axes of the conventional cell.", "The remaining notes are on the crystal's structure and ground state.", "r²SCAN+rVV10 puts Cu's and Ag's filled d levels too high, so such a compound's gap is typically 0.6 to 1.1 eV too narrow, and can close."], "structure": {"cell": {"a": 6.784, "b": 12.468, "c": 10.251, "beta": 125.39}, "sites": [["Cs", "4e", 0.2425, 0.1676, 0.4877], ["Ag", "4e", 0.1801, 0.561, 0.639], ["P", "4e", 0.3468, 0.5409, 0.3834], ["Se", "4e", 0.0672, 0.0829, 0.7469], ["Se", "4e", 0.2379, 0.6808, 0.457], ["Se", "4e", 0.4926, 0.5922, 0.2514]], "relaxed_in": "r²SCAN+rVV10", "starting_structure": "a calculated one from the Materials Project"}, "values": {"electron_mass_mₑ": 0.55, "electron_masses_by_direction_mₑ": {"along b": 0.4, "at 11° from the normal to the ab plane": 0.51, "at 11° from a": 1.1}, "electron_density_of_states_mass_mₑ": 0.89, "effective_density_of_conduction_states_at_300_K_per_cm3": 2.1e+19, "conduction_bottom_at": "near k = (0.22, 0, −0.67)", "distance_to_the_next_conduction_band_eV": 0.41, "hole_mass_mₑ": 1.3, "hole_masses_by_direction_mₑ": {"along b": 0.75, "at 6° from the normal to the bc plane": 1.5, "at 6° from c": 2.6}, "hole_density_of_states_mass_mₑ": 1.3, "effective_density_of_valence_states_at_300_K_per_cm3": 3.7e+19, "valence_top_at": "Γ", "distance_to_the_next_valence_band_eV": 0.17}, "ground_state": {"method": "r²SCAN+rVV10", "program": "dft", "energy_above_hull_meV_per_atom": 0, "magnetic_order": "none"}, "run_times": {"this_property": ["r²SCAN+rVV10 single point with band energies, 7 runs (24 atoms, 20 k-points): from 11 s (bands at 1 k-point) to 84 s (bands at 320 k-points) on 16 vCPUs (AMD EPYC), summing to 5.7 min.", "BoltzTraP2, band interpolation and Boltzmann transport (24 atoms, 7 bands, 528 irreducible k-points): 11 s on 4 vCPUs (AMD EPYC).", "Together these used 92 vCPU-minutes."]}}